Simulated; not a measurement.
{"formula": "GePoO4", "space_group": "I4_1/amd", "property": "spin–orbit splittings at the band edges", "method": {"name": "r²SCAN with spin–orbit coupling", "program": "dft", "known_error": "In our tests on 11 semiconductors with no atom heavier than tellurium, r²SCAN's split-off energies were typically 5% under the measured ones (in Carrier and Wei, arXiv:cond-mat/0403409), while its gaps are usually too narrow, and its spin splittings have had only one test against measurement (Sakano et al., arXiv:1205.3005)."}, "notes": ["The bands, and so the gap, were made self-consistent with spin–orbit coupling, with no atom moved.", "The crystal has an inversion, which with time reversal keeps every level twofold, so no band's spins are split.", "Coordinates of k are in the reciprocal axes of the conventional cell.", "The remaining notes are on the crystal's structure and ground state.", "Nearly all the compounds of Po from which the hull is built are copies of like elements' compounds, so a missing competing phase is likelier than usual.", "Without spin–orbit coupling, the gap in r²SCAN of a compound of Pb, Bi or Po can be far wider than the real one, as it is in PbTe and Bi₂Te₃.", "With spin–orbit coupling a gap in r²SCAN is usually too narrow, so it needn't be nearer the real one than the gap without."], "values": {"r²SCAN_gap_without_the_coupling_eV": 3.73, "r²SCAN_gap_with_the_coupling_eV": 2.84, "valence_top_at": "near k = (0.39, 0.39, 0)", "conduction_bottom_at": "zone-boundary point k = (0.5, 0.5, 0.5)", "valence_spin_splitting_meV": 0, "valence_spin_splitting_coefficient_α_eV_Å": 0, "conduction_spin_splitting_meV": 0, "conduction_spin_splitting_coefficient_α_eV_Å": 0}, "structure": {"origin_choice": 2, "cell": {"a": 7.043, "c": 6.44}, "sites": [["Ge", "4a", 0, 0.75, 0.125], ["Po", "4b", 0, 0.25, 0.375], ["O", "16h", 0, 0.0681, 0.6888]], "relaxed_in": "r²SCAN", "starting_structure": "a guess, made by putting other elements into another crystal's structure, with its cell estimated from like compounds, by learned potentials and a fit to DFT's volumes"}, "ground_state": {"method": "r²SCAN", "program": "dft", "energy_above_hull_meV_per_atom": 36, "magnetic_order": "none"}, "notes_on_the_results": {"notes": ["Without the coupling, neither edge is a threefold level that lies clear of the other bands, so no split-off energy is given.", "The remaining notes are on the crystal's structure and ground state.", "Another structure of this formula, one built by analogy with a form of ThGeO₄, in space group I4_1/a, lies 22 meV per atom below the crystal."]}, "run_times": {"this_property": ["r²SCAN+SOC single point with band energies (12 atoms, 4×4×4 k-mesh, with a search for the band edges over many further k-points): 2.5 min on 16 vCPUs (Intel Xeon)."]}}